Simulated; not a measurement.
{"formula": "SrCaYBiO6", "space_group": "P-1", "property": "surface energy and band edges", "of": {"face": "(1 0 0)", "terminations": ["O, with O at 0.12 Å, O at 0.65 Å and Ca2YBi at 1.19 Å beneath it as cut", "O, with O at 0.09 Å and O at 0.51 Å beneath it as cut"]}, "method": {"name": "r²SCAN on a slab, with HSE06 for the band edges that are marked so", "program": "dft", "known_error": "In our tests on ten faces, ionisation energies were on average 0.4 eV off in HSE06 and 0.8 in r²SCAN, and up to 1.1 and 1.7 too low (MgO), and seven faces' affinities 0.3 and 0.4 eV off on average, and up to 0.9 and 1.2; the surface energy is untested."}, "notes": ["The band edges are the crystal's own, and leave out the face's states in the gap, which either side may hold.", "The cut breaks 6.1 Ca–O (2.35 to 2.82 Å), 6.1 Sr–O (2.50 to 2.76 Å), 4.0 Bi–O (2.09 to 2.11 Å) and 4.0 Y–O (2.23 to 2.26 Å) bonds per nm², for the two new faces together.", "The slab's two sides differ, so its energy and stress are their means, and any pair of numbers is in the order of the terminations.", "The slab is bare and stoichiometric. A learned potential (PET-OMat) chose its cut and starting positions, from which r²SCAN relaxed it, with its middle held. A reconstruction may have been missed.", "The remaining notes are on the crystal's structure and ground state.", "The gap in r²SCAN is typically 20 to 30% too narrow, by our tests."], "caution": "Some of these results are doubtful; see the notes after them.", "structure": {"cell": {"a": 5.788, "b": 5.964, "c": 8.309, "alpha": 90.01, "beta": 89.86, "gamma": 89.89}, "sites": [["Sr", "2i", 0.0106, 0.5501, 0.2491], ["Ca", "2i", 0.4864, 0.0485, 0.2502], ["Y", "1a", 0, 0, 0], ["Y", "1h", 0.5, 0.5, 0.5], ["Bi", "1b", 0, 0, 0.5], ["Bi", "1e", 0.5, 0.5, 0], ["O", "2i", 0.1164, 0.0294, 0.7406], ["O", "2i", 0.1903, 0.2895, 0.4474], ["O", "2i", 0.2052, 0.3071, 0.045], ["O", "2i", 0.294, 0.8091, 0.4384], ["O", "2i", 0.3154, 0.7948, 0.063], ["O", "2i", 0.4062, 0.5585, 0.7589]], "relaxed_in": "r²SCAN", "starting_structure": "a calculated one from the Materials Project", "slab": {"atoms": 60, "thickness_A": 17.4, "surface_cell": {"a": 5.96, "b": 8.31, "gamma": 90.0}}}, "values": {"mean_surface_energy_J_per_m2": 1.21, "ionisation_energy_eV": [6.24, 6.14], "electron_affinity_eV": [3.49, 3.39], "ionisation_energy_hse06_eV": [6.98, 6.89], "electron_affinity_hse06_eV": [3.17, 3.07], "filled_surface_states_above_valence_top_eV": 0.59, "empty_surface_states_below_conduction_bottom_eV": 0.72, "mean_tensile_surface_stress_averaged_over_directions_N_per_m": 1.8, "outer_atoms_move_out_from_slab_middle_A": [{"O": -0.41}, {"O": -0.27}]}, "ground_state": {"method": "r²SCAN", "program": "dft", "energy_above_hull_meV_per_atom": 3, "magnetic_order": "none"}, "notes_on_the_results": {"notes": ["The surface stress isn't converged with thickness: a thinner slab gives 1.2 N/m.", "The values leave out spin–orbit coupling, which takes the crystal's gap from 2.75 to 2.79 eV, and can move both band edges.", "The remaining notes are on the crystal's structure and ground state.", "Learned potentials relaxed some other structures of this formula and put them higher, and DFT didn't calculate them, so one may still be lower."]}, "run_times": {"this_property": ["The learned potential PET-OMat, first guess at the structure, which DFT may not use (20 atoms): 9 s on 4 vCPUs (Intel Xeon).", "The learned potential PET-OMat, screening and relaxations of candidate slabs, 3 runs (at most 128 atoms): from 2.5 min (1 face) to 11 min (15 faces) on 16 vCPUs, summing to 17 min.", "r²SCAN single point, 21 runs: from 5 s (20 atoms, 60 k-points) to 6.2 min (120 atoms, 35 k-points, cell with vacuum) on 16 vCPUs (AMD EPYC), summing to 23 min.", "r²SCAN single point, 2 runs: 18 s (20 atoms, 48 k-points) and 88 s (40 atoms, 16 k-points, cell with vacuum) on 4 vCPUs (Intel Xeon 6975P-C).", "r²SCAN relaxation in a fixed cell (40 atoms, 9 k-points, cell with vacuum, 7 steps): 40 s on 16 vCPUs (AMD EPYC).", "r²SCAN relaxation in a fixed cell, 5 runs (cell with vacuum): from 25 s (40 atoms, 6 k-points, 5 steps) to 42 s (60 atoms, 6 k-points, 8 steps) on 16 vCPUs (AMD EPYC), summing to 2.6 min.", "r²SCAN single point with band energies, 3 runs (60 atoms, cell with vacuum): from 76 s to 92 s (both of those: 12 k-points, bands at 29 k-points) on 16 vCPUs (AMD EPYC), summing to 4.3 min.", "r²SCAN single point with band energies, 2 runs (20 atoms, bands at 1 k-point): 15 s (32 k-points) and 16 s (24 k-points) on 4 vCPUs (AMD EPYC).", "HSE06 single point (20 atoms, 32 k-points): 15 s on 16 vCPUs (AMD EPYC).", "HSE06 single point, 3 runs (40 atoms, cell with vacuum): from 46 s (6 k-points) to 75 s (9 k-points) on 16 vCPUs (AMD EPYC), summing to 2.9 min.", "Together these used 14 vCPU-hours.", "These runs were for 5 cuts of its faces together."]}}